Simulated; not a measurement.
{"formula": "Si2As2O7", "space_group": "P-1", "property": "band gap under pressure", "method": {"name": "r²SCAN+rVV10, from cells of slightly less and more volume with the shape and atoms relaxed, at 0 K", "program": "dft", "known_error": "In our tests of r²SCAN on nine mostly stiff crystals without moments, the gap's dE/d ln V was on average 1.0 eV from the measured one and its dE/dP 7 meV per GPa, though a soft crystal's error per GPa can be many times that."}, "notes": ["The remaining notes are on the crystal's structure and ground state.", "The gap in r²SCAN+rVV10 is typically 20 to 30% too narrow, by our tests."], "caution": "The crystal's structure or ground state is in some doubt; see the notes after the results.", "structure": {"cell": {"a": 7.091, "b": 7.02, "c": 12.782, "alpha": 90.11, "beta": 81.1, "gamma": 87.84}, "sites": [["Si", "2i", 0.018, 0.2951, 0.1278], ["Si", "2i", 0.243, 0.158, 0.3832], ["Si", "2i", 0.3636, 0.2855, 0.5977], ["Si", "2i", 0.4081, 0.1748, 0.8114], ["As", "2i", 0.0057, 0.7516, 0.1119], ["As", "2i", 0.1946, 0.7168, 0.6342], ["As", "2i", 0.2403, 0.6908, 0.3345], ["As", "2i", 0.44, 0.247, 0.1522], ["O", "2i", 0.0706, 0.7783, 0.9743], ["O", "2i", 0.0472, 0.2867, 0.3904], ["O", "2i", 0.089, 0.5119, 0.1181], ["O", "2i", 0.1532, 0.7352, 0.7746], ["O", "2i", 0.2135, 0.4623, 0.629], ["O", "2i", 0.1997, 0.9388, 0.3601], ["O", "2i", 0.2063, 0.1648, 0.1434], ["O", "2i", 0.2421, 0.2988, 0.8873], ["O", "2i", 0.3212, 0.1719, 0.4952], ["O", "2i", 0.34, 0.1368, 0.6967], ["O", "2i", 0.4, 0.7013, 0.2117], ["O", "2i", 0.4072, 0.2465, 0.2947], ["O", "2i", 0.4455, 0.9795, 0.8716], ["O", "2i", 0.4159, 0.6448, 0.4196]], "relaxed_in": "r²SCAN+rVV10", "starting_structure": "a calculated one from the Alexandria database"}, "values": {"gap_slope_with_pressure_meV_per_GPa": null, "gap_slope_with_log_volume_eV": null, "least_direct_gap_slope_with_log_volume_eV": null, "hydrostatic_bulk_modulus_GPa": null}, "ground_state": {"method": "r²SCAN+rVV10", "program": "dft", "energy_above_hull_meV_per_atom": 56, "band_gap_eV": 5.04, "magnetic_order": "none"}, "notes_on_the_results": {"notes": ["Under pressure the structure rearranges, with atoms moving by up to 0.17 Å, so the numbers that follow may be far off, and don't count as results. With 2% less and more volume (steps of 0.02 in ln V), and the shape and atoms relaxed, the pressure changes by +0.24 and −0.30 GPa, which is a bulk modulus of 13.6 GPa. Each 1% of volume changes a by 0.15%, b by 0.26% and c by 0.59%, and the angles too. The r²SCAN+rVV10 gap changes by −17 meV when squeezed and by +8 meV when stretched. Those make no single slope, as the top of the valence bands moves to another k-point when stretched. The squeezed side alone gives a dE/d ln V of 0.84 eV and the stretched side 0.38, and neither counts as a result. The least direct gap changes by −17 meV when squeezed and by +23 meV when stretched, so its dE/d ln V is 1.00 eV and its dE/dP is −73.6 meV per GPa.", "The remaining notes are on the crystal's structure and ground state.", "The crystal's relaxation moved far from the starting structure."]}, "run_times": {"this_property": ["r²SCAN+rVV10 relaxation in a fixed cell, 11 runs (44 atoms, 72 k-points): from 72 s (1 step) to 3.9 min (6 steps) on 16 vCPUs, summing to 26 min.", "r²SCAN+rVV10 single point with band energies, 3 runs (44 atoms): from 23 s (16 k-points, bands at 37 k-points) to 39 s (16 k-points, bands at 36 k-points) on 16 vCPUs (Intel Xeon), summing to 95 s.", "Together these used 7.4 vCPU-hours."]}}